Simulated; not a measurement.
{"series": "HCl* → Cl* + H* on CoAl(110)", "what_changes": "the layer that covers the face", "about": "These values are gathered from the members' own records, and the series may have further members that aren't given here. A pair of members is compared in the methods that have both. The methods disagree on it if two put it in opposite orders, each by more than any stated margin, and it's otherwise too close to tell if one is within that margin. Signs are counted likewise. A percentage is null where the mean size is within the margin. Agreement between methods doesn't show that they're right.", "quantities": [{"quantity": "the top above the free molecule, in eV", "methods_and_checks": ["Plane-wave PAW DFT. rev-vdW-DF2 made the structures and vibrations, from starts that learned potentials proposed, and r²SCAN+rVV10, optB88-vdW and RPBE are single points on those structures. optB88-vdW is close kin to rev-vdW-DF2, so their agreement shows little. RPBE has no dispersion, so it binds large fragments too weakly, to the slab and to each other. A star marks what is adsorbed. Energies are electronic, with no zero-point energy unless they say so. PET-MAD ran with D3 dispersion. A covered cell keeps its whole layer, and no barrier to getting through that is counted. Against 15 barriers of small molecules on Ru, Rh, Ir and NiAl, derived from measurements (three are those of functionals that match molecular beams, one of them RPBE), the mean absolute error was 0.41 eV (46% of the mean size) in rev-vdW-DF2, 0.50 (55%) in r²SCAN+rVV10, 0.35 (39%) in optB88-vdW and 0.16 (18%) in RPBE. On average rev-vdW-DF2 put the 7 from the gas 0.56 eV (77%) too low, the 5 splittings on the surface 0.29 eV (31%) too low and the 3 recombinations 0.28 eV (22%) too high. In rev-vdW-DF2, 29 differences between them of over 0.2 eV (0.87 on average) were 58% off, and 86% had the right sign. So rev-vdW-DF2 missed our pass mark (0.2 eV and 25%, with differences under 50% off and 85% right in sign). RPBE met it. Trends between faces are barely tested. No measured case had a halogen, a precursor or a large ligand, or was on Mo or a silicide. That check is of clean faces. Among spectators only two values were checked, water's binding among O on Ru and CO's barrier to burning among O on Rh (with 0.44 of a layer, against the measured 0.5), and the mean absolute error was 0.18 eV (20% of the mean size) in rev-vdW-DF2, 0.33 (37%) in r²SCAN+rVV10, 0.18 (21%) in optB88-vdW and 0.27 (30%) in RPBE. These are too few for a pass."], "members": [{"member": "none", "note": "The saddle's mode hardly changes the reacting Cl–H distance, so it's mainly another motion, such as a turn, a slide or an approach to the slab.", "rev-vdW-DF2": -0.24, "r²SCAN+rVV10": -0.33, "optB88-vdW": -0.23, "RPBE": 0.21}, {"member": "Cl*, 7 in the cell, or 7.7 a nm²", "note": "The saddle's mode hardly changes the reacting Cl–H distance, so it's mainly another motion, such as a turn, a slide or an approach to the slab. Its own record lists doubts.", "rev-vdW-DF2": 0.1, "r²SCAN+rVV10": 0.13, "optB88-vdW": 0.04, "RPBE": 0.7}], "agreement": {"margin": 0.05, "all methods but RPBE": {"on_each_member's_sign": {"agree": 1, "disagree": 0, "too_close_to_tell": 1}, "on_each_pair's_order": {"agree": 1, "disagree": 0}}, "all methods": {"on_each_member's_sign": {"agree": 0, "disagree": 1, "too_close_to_tell": 1}, "on_each_pair's_order": {"agree": 1, "disagree": 0}}, "r²SCAN+rVV10 against rev-vdW-DF2": {"on_each_member's_sign": {"agree": 2, "disagree": 0}, "on_each_pair's_order": {"agree": 1, "disagree": 0}, "mean_difference": -0.03, "mean_absolute_difference_as_percent_of_the_mean_size": 35.3, "mean_absolute_difference_in_changes_between_members_as_percent_of_their_mean_size": 35.3}, "optB88-vdW against rev-vdW-DF2": {"on_each_member's_sign": {"agree": 1, "disagree": 0, "too_close_to_tell": 1}, "on_each_pair's_order": {"agree": 1, "disagree": 0}, "mean_difference": -0.025, "mean_absolute_difference_as_percent_of_the_mean_size": 20.6, "mean_absolute_difference_in_changes_between_members_as_percent_of_their_mean_size": 20.6}, "RPBE against rev-vdW-DF2": {"on_each_member's_sign": {"agree": 1, "disagree": 1}, "on_each_pair's_order": {"agree": 1, "disagree": 0}, "mean_difference": 0.525, "mean_absolute_difference_as_percent_of_the_mean_size": 308.8, "mean_absolute_difference_in_changes_between_members_as_percent_of_their_mean_size": 44.1}}}]}